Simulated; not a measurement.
{"formula": "MnIn2F6", "space_group": "P-1", "property": "infrared spectrum", "method": {"name": "r²SCAN+U (U = 1.7 eV on Mn), from the harmonic vibrations at Γ and the Born charges, with those charges from Berry phases, and with the electronic permittivity in HSE06", "program": "dft", "known_error": "In our tests of r²SCAN on 200 measured infrared and Raman lines of 41 crystals, half of the frequencies were within 1.6% and nine in ten within 7%, soft ones worst, but no intensity was compared with a measurement; none of those tests was on a magnet."}, "notes": ["In our tests HSE06's electronic permittivity was 5% below the measured one in MnO, and 7 to 25% below PBEsol+U's in four oxides.", "By symmetry, the optical modes are 12Ag, seen in Raman spectra alone; and 12Au, seen in infrared spectra alone.", "Only a few kinds of bond are examined in naming a mode's motion, so it may also stretch others.", "The lines are at their harmonic, transverse frequencies. Stability away from Γ wasn't calculated. Intensities are areas, averaged over directions and for a mole of the formula as it's written. A relative one has the largest as 100, and is null where symmetry forbids the line. Only the main shares of the kinetic energy are given.", "The remaining notes are on the crystal's structure and ground state.", "In our tests on five chlorides and bromides, the gap in r²SCAN with a U was up to 1.5 eV too narrow. We have tested no fluoride, whose gap may be several eV too narrow.", "r²SCAN+U can choose the wrong magnetic order, or give one to a crystal that really has none."], "caution": "Some of these results are doubtful; see the notes after them.", "structure": {"cell": {"a": 4.847, "b": 4.965, "c": 5.698, "alpha": 111.42, "beta": 101.65, "gamma": 89.95}, "sites": [["Mn", "1a", 0, 0, 0], ["In", "2i", 0.4217, 0.3777, 0.6549], ["F", "2i", 0.0629, 0.5995, 0.7636], ["F", "2i", 0.241, 0.9535, 0.3482], ["F", "2i", 0.3626, 0.24, 0.952]], "relaxed_in": "r²SCAN+U (U = 1.7 eV on Mn)", "starting_structure": "a calculated one from the Alexandria database"}, "values": {"infrared_active_lines": 12, "strongest_line_cm-1": 450, "its_intensity_km_per_mol": 494, "total_intensity_km_per_mol": 2748, "highest_polar_longitudinal_frequency_cm-1": 547, "lines": [{"frequency_cm-1": 77, "symmetry": "Ag", "relative_intensity": null, "raman_active": true, "kinetic_energy": "In 92%"}, {"frequency_cm-1": 95, "symmetry": "Au", "relative_intensity": 44, "raman_active": false, "kinetic_energy": "F 81%"}, {"frequency_cm-1": 127, "symmetry": "Au", "relative_intensity": 37, "raman_active": false, "kinetic_energy": "F 51%, Mn 25%, In 24%"}, {"frequency_cm-1": 130, "symmetry": "Ag", "relative_intensity": null, "raman_active": true, "kinetic_energy": "F 69%, In 31%"}, {"frequency_cm-1": 131, "symmetry": "Au", "relative_intensity": 38, "raman_active": false, "kinetic_energy": "F 47%, Mn 40%"}, {"frequency_cm-1": 145, "symmetry": "Ag", "relative_intensity": null, "raman_active": true, "kinetic_energy": "F 53%, In 47%"}, {"frequency_cm-1": 161, "symmetry": "Au", "relative_intensity": 5, "raman_active": false, "kinetic_energy": "Mn 56%, F 24%, In 20%"}, {"frequency_cm-1": 188, "symmetry": "Au", "relative_intensity": 45, "raman_active": false, "kinetic_energy": "F 55%, Mn 39%"}, {"frequency_cm-1": 195, "symmetry": "Au", "relative_intensity": 24, "raman_active": false, "kinetic_energy": "F 71%, In 20%", "motion": "stretches In–F"}, {"frequency_cm-1": 196, "symmetry": "Ag", "relative_intensity": null, "raman_active": true, "kinetic_energy": "F 78%, In 22%"}, {"frequency_cm-1": 215, "symmetry": "Ag", "relative_intensity": null, "raman_active": true, "kinetic_energy": "In 61%, F 39%"}, {"frequency_cm-1": 241, "symmetry": "Au", "relative_intensity": 25, "raman_active": false, "kinetic_energy": "F 86%"}, {"frequency_cm-1": 243, "symmetry": "Ag", "relative_intensity": null, "raman_active": true, "kinetic_energy": "F 95%"}, {"frequency_cm-1": 249, "symmetry": "Au", "relative_intensity": 87, "raman_active": false, "kinetic_energy": "F 74%, Mn 20%", "motion": "stretches In–F"}, {"frequency_cm-1": 253, "symmetry": "Ag", "relative_intensity": null, "raman_active": true, "kinetic_energy": "F 81%, In 19%"}, {"frequency_cm-1": 272, "symmetry": "Ag", "relative_intensity": null, "raman_active": true, "kinetic_energy": "F 97%", "motion": "stretches In–F"}, {"frequency_cm-1": 274, "symmetry": "Au", "relative_intensity": 52, "raman_active": false, "kinetic_energy": "F 82%", "motion": "stretches Mn–F and In–F"}, {"frequency_cm-1": 277, "symmetry": "Ag", "relative_intensity": null, "raman_active": true, "kinetic_energy": "F 94%"}, {"frequency_cm-1": 296, "symmetry": "Au", "relative_intensity": 11, "raman_active": false, "kinetic_energy": "F 72%, Mn 19%", "motion": "stretches In–F"}, {"frequency_cm-1": 338, "symmetry": "Ag", "relative_intensity": null, "raman_active": true, "kinetic_energy": "F 98%", "motion": "stretches In–F and Mn–F"}, {"frequency_cm-1": 370, "symmetry": "Ag", "relative_intensity": null, "raman_active": true, "kinetic_energy": "F 92%", "motion": "stretches In–F"}, {"frequency_cm-1": 371, "symmetry": "Au", "relative_intensity": 89, "raman_active": false, "kinetic_energy": "F 92%", "motion": "stretches In–F"}, {"frequency_cm-1": 450, "symmetry": "Au", "relative_intensity": 100, "raman_active": false, "kinetic_energy": "F 78%, Mn 21%", "motion": "stretches Mn–F"}, {"frequency_cm-1": 475, "symmetry": "Ag", "relative_intensity": null, "raman_active": true, "kinetic_energy": "F 95%", "motion": "stretches In–F and Mn–F"}]}, "ground_state": {"method": "r²SCAN+U", "program": "dft", "energy_above_hull_meV_per_atom": 4, "magnetic_order": "antiferromagnetic"}, "notes_on_the_results": {"notes": ["The second strongest line, at 371 cm⁻¹, is 89% as strong as the strongest, so a small error could make them change places.", "The Born charges, as means over directions and each element's atoms, are 2.48 for Mn, 2.83 for In and −1.36 for F. A line's dipole needn't follow from the mean Born charges, since their principal values run from −2.07 to −0.72 for F."]}, "run_times": {"this_property": ["r²SCAN+U finite-difference Γ-point phonons with their ground state (18 atoms, 72 k-points, spin-polarised): 5.0 min on 16 vCPUs (AMD EPYC).", "r²SCAN+U single point with Berry-phase polarisation, 28 runs (18 atoms, 120 k-points, spin-polarised): 12 to 37 s each on 16 vCPUs, summing to 12 min.", "HSE06 single point (18 atoms, 18 k-points, spin-polarised): 19 s on 16 vCPUs (AMD EPYC).", "HSE06 DFPT permittivity and Born charges with their ground state (18 atoms, 18 k-points, further k-points of its own for the field's response, spin-polarised): 4.0 min on 32 vCPUs (AMD EPYC).", "Together these used 6.8 vCPU-hours."]}}